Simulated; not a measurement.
{"formula": "Ti5Si3", "space_group": "P6_3/mcm", "property": "shifts of the vibrations at Γ with pressure", "method": {"name": "harmonic modes at Γ, from force constants by perturbation theory in r²SCAN, in cells with 2% less and more volume, with the shape and atoms relaxed", "program": "The DFT code, with our own scripts for the modes and their slopes", "known_error": "In our only test on a metal, Sb, the slope was nearly twice the measured one, while in 14 insulators without moments, half of 62 measured slopes, all under 10 cm⁻¹ per GPa, were met within 0.4."}, "notes": ["A Grüneisen parameter is −d ln ν/d ln V, and a slope is that times the frequency over the bulk modulus, both at zero pressure and 0 K.", "In our tests, two codes' Grüneisen parameters differed by up to 0.15 for lines above 170 cm⁻¹, and mostly by up to 0.4 for those from 90 to 150, and none under 90 was compared. For a line near 90 cm⁻¹ that pressure softens fast, they were −5.9 and −4.4.", "The k-points can move a metal's low modes far: in our tests a denser mesh raised one by half in one metal, and made a large imaginary one real in another."], "structure": {"cell": {"a": 7.446, "c": 5.109}, "sites": [["Ti", "4d", "1/3", "2/3", 0], ["Ti", "6g", 0.2505, 0, 0.25], ["Si", "6g", 0.608, 0, 0.25]], "relaxed_in": "r²SCAN", "starting_structure": "a measured one from the Crystallography Open Database"}, "values": {"highest_mode_slope_cm-1_per_GPa": 4.8, "highest_mode_gruneisen_parameter": 1.57, "least_gruneisen_parameter_of_modes_from_50_cm-1": -0.1, "modes": [{"frequency_cm-1": 105, "symmetry": "E1g", "allowed_in": "Raman", "gruneisen_parameter": -0.1, "slope_cm-1_per_GPa": -0.1, "kinetic_energy_and_motion": "Ti 57%, Si 43%"}, {"frequency_cm-1": 204, "symmetry": "A1g", "allowed_in": "Raman", "gruneisen_parameter": 1.78, "slope_cm-1_per_GPa": 2.5, "kinetic_energy_and_motion": "Ti 84%, Si 16%"}, {"frequency_cm-1": 208, "symmetry": "E2g", "allowed_in": "Raman", "gruneisen_parameter": 1.12, "slope_cm-1_per_GPa": 1.6, "kinetic_energy_and_motion": "Ti 76%, Si 24%"}, {"frequency_cm-1": 232, "symmetry": "E1g", "allowed_in": "Raman", "gruneisen_parameter": 1.36, "slope_cm-1_per_GPa": 2.1, "kinetic_energy_and_motion": "Ti 87%"}, {"frequency_cm-1": 256, "symmetry": "E2g", "allowed_in": "Raman", "gruneisen_parameter": 1.6, "slope_cm-1_per_GPa": 2.8, "kinetic_energy_and_motion": "Ti 90%"}, {"frequency_cm-1": 345, "symmetry": "A1g", "allowed_in": "Raman", "gruneisen_parameter": 1.28, "slope_cm-1_per_GPa": 3.0, "kinetic_energy_and_motion": "Si 84%, Ti 16%; stretches Ti–Si"}, {"frequency_cm-1": 347, "symmetry": "E1g", "allowed_in": "Raman", "gruneisen_parameter": 1.55, "slope_cm-1_per_GPa": 3.7, "kinetic_energy_and_motion": "Ti 56%, Si 44%; stretches Ti–Si"}, {"frequency_cm-1": 381, "symmetry": "E2g", "allowed_in": "Raman", "gruneisen_parameter": 1.36, "slope_cm-1_per_GPa": 3.5, "kinetic_energy_and_motion": "Si 71%, Ti 29%; stretches Ti–Si"}, {"frequency_cm-1": 402, "symmetry": "E2g", "allowed_in": "Raman", "gruneisen_parameter": 1.37, "slope_cm-1_per_GPa": 3.8, "kinetic_energy_and_motion": "Si 83%, Ti 17%; stretches Ti–Si"}, {"frequency_cm-1": 451, "symmetry": "A2g", "allowed_in": "neither Raman nor infrared", "gruneisen_parameter": 1.57, "slope_cm-1_per_GPa": 4.8, "kinetic_energy_and_motion": "Si 53%, Ti 47%; stretches Ti–Si"}], "other_modes_as_cm-1_and_gruneisen_parameter": [[168, 1.8], [179, 1.0], [181, 1.8], [192, 1.6], [214, 1.17], [226, 1.26], [236, 1.3], [238, 1.16], [252, 1.43], [253, 1.39], [272, 1.41], [291, 1.66], [308, 1.54], [313, 1.6], [342, 1.19], [354, 1.1], [380, 1.33], [398, 1.36], [407, 1.59], [410, 1.37]], "bulk_modulus_GPa": 147, "percent_change_of_axes_for_1_percent_of_volume": {"a": 0.3, "c": 0.4}}, "measured": ["Measured: bulk modulus 140 GPa (single crystal, Hill average of elastic constants measured by resonance)."], "ground_state": {"method": "r²SCAN", "program": "dft", "energy_above_hull_meV_per_atom": 0, "magnetic_order": "none"}, "notes_on_the_results": {"notes": ["A separate calculation of its harmonic spectrum, by frozen waves, found no imaginary mode at its own wavevectors."]}, "run_times": {"this_property": ["r²SCAN relaxation in a fixed cell, 5 runs (16 atoms, 490 k-points): from 14 s (3 steps) to 44 s (4 steps) on 16 vCPUs, summing to 2.0 min.", "r²SCAN DFPT Γ-point phonons with their ground state, 3 runs (16 atoms, 490 k-points): 7.6 to 27 min each on 16 vCPUs, summing to 57 min.", "Together these used 16 vCPU-hours."]}}